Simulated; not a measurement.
{"material": "amorphous Zr₂Al₂O₇", "defect": "Ta in place of Zr", "method": "These results are calculated by density functional theory, in the hybrid HSE06 unless a key names another functional. The film is modelled by 6 periodic cells, with no surface, which were chosen from 8 for a low energy and a wide gap. First the learned potential PET-MAD-S 1.6 quenched them from the melt at about 60 K/ps, with springs to keep hot anions from pairing. r²SCAN then aged each by keeping whichever of over 100 local disturbances lowered it, and r²SCAN+rVV10 relaxed it to zero stress. Plain r²SCAN then relaxed its atoms once more. Each site is a random Zr atom of a cell. The film only relaxes about the defect, and isn't melted or annealed with it, so an impurity that was there during growth may be bonded otherwise. Our plane-wave PAW DFT code relaxed each charge at fixed volume and spin, first in r²SCAN (500 eV) from distorted starts and from the neighbouring charges' structures, and then in HSE06 (450 eV) from the best of those, at Γ. Spin–orbit coupling and zero-point motion are left out. Charged cells have Kumagai and Oba's correction, and vertical levels that of Gake et al., both in our own code, with the film's dielectric constants from perturbation theory in r²SCAN, at Γ in one to three of its cells.", "known_error": "In our tests, mostly on vacancies, H and main-group guests in oxides and nitrides, a site's thermodynamic level in HSE06 moved by 0.05 eV in VASP at the same structures (root mean square), by 0.2 in a cell four times as large, and by 0.2 with 60% more starts, which moved a mean of six sites by 0.1. Most hardly moved, and a few by 1 eV or more. Those starts moved HSE06's vertical levels by 0.4 eV, and formation energies in both HSE06 and r²SCAN by 0.2, apart from two sites in Si₃N₄. Where we compared them, HSE06's gaps of such cells lay from about 1.5 eV under measured ones (SiO₂ and AlN) to about 1 over (Nb₂O₅), so whether a level near an edge is in a real film's gap isn't settled.", "check_against_measurements": "In HSE06, eleven vertical levels in amorphous oxides were 0.9 eV from measured absorption, photoemission and detrapping energies (root mean square), which misses our bar of 0.6, though an absorption also has the attraction that these leave out. The error in a change was 1.2 eV, against 2.1 for predicting none. HSE06's thermodynamic levels in two silicate glasses failed against redox potentials in melts: under 80% of pairs were in order, and changes were worse than predicting none. A melt compensates each charge and these cells don't, and the errors follow the defect's charge, by about 1 eV for each unit.", "definitions": "A level is the Fermi level at which two relaxed charges are equal in energy, whatever barrier lies between them. A vertical level keeps the atoms of its first charge, and has no attraction between electron and hole. Each method's edges are its own highest filled and lowest empty levels of the same cell with nothing added. They can be tail states, and they and the film's own traps can lie on the miscoordinated atoms that a fast quench leaves. U is the level at which a charge gains an electron less that at which it loses one. It is given only at sites where every carrier is on or beside the defect, and the spin on the Ta changes in both steps with no bond between anions made or broken, so its mean needn't be the difference of the mean levels. A carrier counts as spread if under about half of it lies in a sphere of 15 atoms' volume. So small a cell can't hold a shallow, hydrogen-like state. A state with no unpaired electron is spin-restricted. Each method has its own state of each charge, which is the lowest that it found, except that one with a spread carrier has to be 0.7 eV lower to count, and one with a carrier trapped elsewhere 0.5 eV. Charges that weren't tried can be lower, as the film itself can trap further carriers. A bond is any contact within 0.45 Å of the covalent radii's sum that no third atom bridges at over 80°. Formation energies have the Fermi level at the method's own valence edge, and exchange atoms with bcc Ta and ω-Zr. They leave out what the glass itself gained, where undoing the defect shows a gain. If the Ta held all the change, its formal valence would be the charge plus 4. An atom's spin or share is that in its Voronoi cell.", "charges_tried": ["+1", "0", "−1"], "site": "5 of 6", "place_angstrom": [1.43, 6.46, 4.34], "bonds_of_the_Zr_that_was_there_in_r2scan": "O at 2.04, O at 2.09, O at 2.11, O at 2.19, O at 2.23, O at 2.26, O at 2.39 Å", "the_host_cells_atoms_by_number_of_bonds_in_r2scan": {"Al": {"4": 6, "5": 8, "6": 6}, "O": {"2": 1, "3": 45, "4": 22, "5": 2}, "Zr": {"5": 1, "6": 5, "7": 12, "8": 2}}, "structure_before_relaxing_made_from_the_r2scan_host": {"lattice_angstrom": [[10.869, -0.009, 0.049], [-0.009, 10.993, -0.006], [0.049, -0.006, 10.431]], "positions_angstrom": {"Al1": [4.54, 2.2, 2.85], "Al2": [7.23, 6.58, 1.4], "Al3": [8.77, 4.85, 7.53], "Al4": [7.01, 7.08, 8.87], "Al5": [2.07, 6.8, 0.19], "Al6": [7.71, 7.57, 6.02], "Al7": [2.4, 2.73, 5.15], "Al8": [10.61, 6.17, 1.85], "Al9": [3.78, 3.19, 8.09], "Al10": [0.81, 1.35, 6.95], "Al11": [2.2, 9.69, 9.17], "Al12": [6.32, 4.21, 2.94], "Al13": [1.89, 7.08, 7.37], "Al14": [0.9, 4.27, 7.18], "Al15": [6.48, 4.08, 9.86], "Al16": [10.73, 0.27, 9.33], "Al17": [2.63, 1.6, 0.32], "Al18": [9.0, 5.16, 4.29], "Al19": [6.86, 0.26, 3.56], "Al20": [4.09, 6.06, 8.89], "O21": [10.3, 10.08, 3.22], "O22": [1.22, 5.75, 6.29], "O23": [7.69, 0.36, 1.95], "O24": [5.91, 7.18, 5.48], "O25": [10.47, 1.78, 8.33], "O26": [1.42, 1.98, 3.73], "O27": [4.53, 3.98, 2.56], "O28": [4.63, 10.39, 7.67], "O29": [9.18, 8.86, 5.87], "O30": [0.25, 7.78, 7.9], "O31": [10.21, 2.39, 2.43], "O32": [8.55, 1.32, 4.14], "O33": [1.42, 8.1, 5.55], "O34": [4.32, 8.1, 2.23], "O35": [5.29, 10.44, 3.0], "O36": [7.63, 3.9, 8.44], "O37": [5.32, 7.36, 8.68], "O38": [1.88, 6.07, 2.02], "O39": [0.51, 9.73, 10.02], "O40": [10.82, 4.63, 1.04], "O41": [3.54, 6.63, 4.18], "O42": [6.42, 0.64, 5.35], "O43": [9.19, 2.91, 10.43], "O44": [3.74, 6.48, 6.97], "O45": [0.26, 7.19, 0.34], "O46": [8.87, 6.48, 2.0], "O47": [2.47, 8.55, 0.35], "O48": [7.41, 9.53, 4.18], "O49": [6.85, 8.86, 7.02], "O50": [2.08, 10.28, 2.38], "O51": [0.95, 1.31, 10.34], "O52": [6.52, 2.17, 9.91], "O53": [3.2, 10.86, 10.04], "O54": [3.78, 2.18, 9.52], "O55": [10.35, 4.6, 8.26], "O56": [3.42, 3.81, 6.41], "O57": [3.84, 1.22, 1.6], "O58": [3.95, 1.98, 4.45], "O59": [6.32, 2.14, 3.16], "O60": [8.75, 4.31, 5.85], "O61": [2.49, 1.23, 6.31], "O62": [0.74, 2.95, 6.05], "O63": [5.01, 1.94, 7.36], "O64": [8.09, 3.92, 3.42], "O65": [10.67, 5.2, 3.64], "O66": [2.02, 3.2, 0.94], "O67": [2.32, 4.39, 4.16], "O68": [6.96, 5.92, 10.2], "O69": [0.12, 7.64, 2.97], "O70": [9.61, 9.98, 8.11], "O71": [7.2, 0.06, 8.56], "O72": [9.12, 0.4, 10.19], "O73": [4.91, 4.48, 8.81], "O74": [3.83, 6.16, 0.27], "O75": [8.26, 1.65, 6.8], "O76": [1.89, 3.52, 8.45], "O77": [9.44, 9.06, 1.13], "O78": [2.25, 6.23, 8.94], "O79": [1.17, 10.76, 7.96], "O80": [8.04, 6.51, 7.5], "O81": [5.61, 10.26, 0.19], "O82": [6.89, 3.91, 1.23], "O83": [6.0, 4.2, 4.88], "O84": [10.73, 0.31, 5.83], "O85": [6.07, 6.02, 2.65], "O86": [2.76, 8.61, 7.89], "O87": [4.41, 9.47, 5.24], "O88": [7.09, 8.33, 1.95], "O89": [8.47, 6.82, 4.56], "O90": [7.97, 8.31, 9.63], "Zr91": [5.14, 0.71, 9.17], "Zr92": [10.55, 0.92, 3.88], "Zr93": [4.37, 0.57, 5.95], "Zr94": [3.9, 10.02, 1.46], "Zr95": [7.96, 10.5, 6.7], "Zr96": [8.28, 1.89, 8.83], "Zr97": [4.37, 5.26, 5.45], "Zr98": [0.68, 9.19, 1.63], "Zr99": [0.15, 9.37, 6.51], "Zr100": [9.99, 8.29, 9.5], "Zr101": [1.05, 3.66, 2.59], "Zr102": [7.61, 10.09, 0.36], "Zr103": [0.35, 3.29, 9.92], "Zr104": [8.88, 8.44, 3.13], "Zr105": [4.71, 8.46, 6.99], "Zr106": [7.42, 2.65, 5.23], "Zr107": [8.27, 2.4, 1.75], "Zr108": [3.98, 5.94, 2.19], "Zr109": [5.53, 8.5, 3.76], "Ta110": [1.43, 6.46, 4.34]}}, "gap_in_hse06_ev": 4.98, "gap_in_r2scan_ev": 3.8, "levels": [{"charges": "+1/0", "above_valence_edge_in_hse06_ev": 3.77, "below_conduction_edge_in_hse06_ev": 1.21, "above_valence_edge_in_r2scan_ev": 3.03}, {"charges": "0/−1", "above_valence_edge_in_hse06_ev": 4.77, "below_conduction_edge_in_hse06_ev": 0.2, "above_valence_edge_in_r2scan_ev": 3.85}], "vertical_levels": [{"from_charge": "+1", "to_charge": "0", "above_valence_edge_in_hse06_ev": 4.71, "below_conduction_edge_in_hse06_ev": 0.27}, {"from_charge": "0", "to_charge": "+1", "above_valence_edge_in_hse06_ev": 2.78, "below_conduction_edge_in_hse06_ev": 2.2}, {"from_charge": "−1", "to_charge": "0", "above_valence_edge_in_hse06_ev": 3.39, "below_conduction_edge_in_hse06_ev": 1.58}], "u_by_charge_in_hse06_ev": {"0": 1.0}, "states_in_hse06": [{"charge": "+1", "unpaired_electrons": 0, "lowest_of_the_charges_tried_at_fermi_levels": "below 3.77 eV", "formation_energy_in_r2scan_ev": 0.26, "correction_included_in_hse06_ev": 0.13, "bonds_of_the_added_Ta": "O at 1.93, O at 1.95, O at 2.03, O at 2.07, O at 2.14, O at 2.18, O at 2.28 Å", "unpaired_electrons_tried_in_either_method": [0], "starts": {"HSE06": 1, "r²SCAN": 6}, "largest_force_ev_per_angstrom": 0.021, "relaxed_positions_of_atoms_that_moved_over_0.15_angstrom": {"O33": [1.33, 7.98, 5.41], "O41": [3.35, 6.6, 4.18], "O72": [9.11, 0.26, 10.1], "Zr97": [4.22, 5.13, 5.39]}}, {"charge": "0", "unpaired_electrons": 1, "carriers": "on or beside the defect", "lowest_of_the_charges_tried_at_fermi_levels": "above 3.77 eV and below 4.77 eV", "formation_energy_in_r2scan_ev": 3.29, "bonds_of_the_added_Ta": "O at 1.98, O at 2.07, O at 2.10, O at 2.14, O at 2.18, O at 2.23, O at 2.33 Å", "atoms_with_most_spin": [{"atom": "Ta110", "spin": 0.69}], "unpaired_electrons_tried_in_either_method": [1], "starts": {"HSE06": 1, "r²SCAN": 8}, "largest_force_ev_per_angstrom": 0.007, "relaxed_positions_of_atoms_that_moved_over_0.15_angstrom": {"O33": [1.3, 8.02, 5.45]}}, {"charge": "−1", "unpaired_electrons": 0, "carriers": "on or beside the defect", "lowest_of_the_charges_tried_at_fermi_levels": "above 4.77 eV", "formation_energy_in_r2scan_ev": 7.14, "correction_included_in_hse06_ev": 0.11, "bonds_of_the_added_Ta": "O at 2.01, O at 2.08, O at 2.17, O at 2.21, O at 2.22, O at 2.22, O at 2.34 Å", "other_minima": [{"uncorrected_energy_over_this_in_hse06_ev": -0.29, "unpaired_electrons": 2, "carriers": "some trapped elsewhere in the film"}], "unpaired_electrons_tried_in_either_method": [0, 2], "starts": {"HSE06": 2, "r²SCAN": 11}, "largest_force_ev_per_angstrom": 0.018, "relaxed_positions_of_atoms_that_moved_over_0.15_angstrom": {"Al20": [4.15, 6.1, 9.08], "O33": [1.3, 8.11, 5.27], "O34": [4.19, 8.13, 2.4], "O38": [1.7, 5.9, 1.92], "O40": [10.67, 4.56, 0.99], "O41": [3.64, 6.59, 4.52], "O44": [3.84, 6.5, 7.17], "O67": [2.23, 4.48, 4.04], "O74": [3.83, 6.2, 0.43], "Zr97": [4.55, 5.34, 5.66], "Zr108": [3.77, 5.97, 2.45], "Ta110": [1.5, 6.42, 4.19]}}]}